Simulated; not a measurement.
{"formula": "Ca2PdAl6", "space_group": "P-3m1", "property": "Bader charges", "method": {"name": "r²SCAN, with Bader's analysis of the density", "program": "our DFT code", "known_error": "In our tests on over 100 crystals, our DFT code's and VASP's mean charges of an element differed by 0.01 e in the median, and by about 0.3 e at most, in perchlorates, where our DFT code's match a calculation with all the electrons."}, "notes": ["A Bader charge is not an oxidation state: in a salt it's usually smaller, and in an alloy it also counts how the atoms share the space.", "Our own script averages the atoms' charges, and gives any maximum of the density on a bond between two like atoms of a non-metal or metalloid to those atoms.", "Electrons between the atoms, as in an electride, count as an atom's unless the density has a maximum there."], "values": {"mean_charges_e": {"Ca": 1.31, "Pd": -2.59, "Al": -0.01}, "mean_basin_volumes_Å3": {"Ca": 14.1, "Pd": 31.5, "Al": 19.5}}, "structure": {"cell": {"a": 5.729, "c": 6.205}, "sites": [["Ca", "2d", "1/3", "2/3", 0.1207], ["Pd", "1a", 0, 0, 0], ["Al", "6i", 0.1675, 0.8325, 0.6712]], "relaxed_in": "r²SCAN", "starting_structure": "a calculated one from the Alexandria database"}, "ground_state": {"method": "r²SCAN", "program": "our DFT code", "energy_above_hull_meV_per_atom": 90, "magnetic_order": "none"}, "run_times": {"this_property": ["Our DFT code, r²SCAN single point with Bader charges (9 atoms, 600 k-points): 48 s on 4 vCPUs (Intel Xeon)."]}}